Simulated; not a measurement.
{"formula": "Zr2Cr3Ir", "space_group": "Cmcm", "property": "electric field gradients and quadrupole couplings", "method": {"name": "r²SCAN", "program": "dft", "known_error": "These runs use the DFT code's usual PAW data, as the ground state did."}, "notes": ["The gradients are for atoms at rest. Vzz is the tensor's principal value of largest size. A coupling is the size of eQVzz/h, for the isotope's tabulated quadrupole moment Q (Stone, IAEA, INDC(NDS)-0833, 2021). A site's number counts its element's sites in the structure's order.", "Spin–orbit coupling is left out, which can move the gradients at and beside Ir. In our tests it moved some heavy elements' by next to nothing, and Bi's in Bi₂Se₃ by over half.", "The gradients are those of the magnetic state, whose order, uneven filling of the orbitals or slight distortion can give a site a gradient or an asymmetry that the structure's symmetry forbids. Where it makes a site's atoms differ, the largest is given. An NQR line leaves out the hyperfine field of that order, which would split it.", "The remaining notes are on the crystal's structure and ground state.", "r²SCAN puts the magnetic metals Cr, Fe and Co too low in energy beside many of their compounds, so one that has been made can seem unstable, most of all where that element is among its competing phases.", "r²SCAN can give a metal moments that are too large, or that the real one lacks, and can choose the wrong order."], "caution": "Some of these results are doubtful; see the notes after them.", "structure": {"cell": {"a": 5.286, "b": 8.56, "c": 8.661}, "sites": [["Zr", "8f", 0, 0.3348, 0.0641], ["Cr", "4c", 0, 0.8264, 0.25], ["Cr", "8g", 0.248, 0.5859, 0.25], ["Ir", "4a", 0, 0, 0]], "relaxed_in": "r²SCAN", "starting_structure": "a calculated one, made by putting other elements into a structure from the Materials Project or the Crystallography Open Database and relaxing it with the learned potential PET-OMat"}, "values": {"sites": {"Zr": {"Vzz_1e21_V_per_m2": -1.74, "asymmetry": 0.18, "isotope": "91Zr", "quadrupole_coupling_size_MHz": 7.41, "highest_NQR_line_MHz": 2.21}, "Cr1": {"Vzz_1e21_V_per_m2": -1.48, "asymmetry": 0.8, "isotope": "53Cr", "quadrupole_coupling_size_MHz": 5.38, "highest_NQR_line_MHz": 2.96}, "Cr2": {"Vzz_1e21_V_per_m2": 1.14, "asymmetry": 0.72, "isotope": "53Cr", "quadrupole_coupling_size_MHz": 4.14, "highest_NQR_line_MHz": 2.24}, "Ir": {"Vzz_1e21_V_per_m2": -11.6, "asymmetry": 0.9, "Vzz_axis": "along c", "isotope": "191Ir", "quadrupole_coupling_size_MHz": 229, "highest_NQR_line_MHz": 129}}}, "ground_state": {"method": "r²SCAN", "program": "dft", "energy_above_hull_meV_per_atom": 115, "magnetic_order": "ferrimagnetic"}, "notes_on_the_results": {"notes": ["By Löwdin's projections in the DFT code, Ir's d orbitals hold 7.97 electrons, and dxy + dx²−y² − (dxz + dyz)/2 − dz² is +0.03, with z along the axis of Vzz. These counts move charge from anions to cations, so they compare only between sites with like neighbours, and to about 0.03 electron. A positive imbalance makes Vzz more positive, but uneven p orbitals, which aren't counted, often outweigh it.", "The gradient at Ir is less sure than the known error says.", "At Zr, Cr1 and Cr2, a coarser mesh of k-points may change the gradient by up to a quarter, or by 0.04 × 10²¹ V/m² where it is small.", "Where the asymmetry is near 1, Vzz's sign and axis say little.", "The remaining notes are on the crystal's structure and ground state.", "The crystal's relaxation began in space group P6_3/mmc with 12 atoms in the primitive cell, and didn't keep that symmetry.", "A non-collinear magnetic order, of which none was calculated, is likely to be lower."]}, "run_times": {"this_property": ["r²SCAN single point with electric field gradients (12 atoms, 960 k-points, spin-polarised): 44 s on 16 vCPUs (AMD EPYC).", "r²SCAN single point with electric field gradients on a coarser k-mesh as a check (12 atoms, 500 k-points, spin-polarised): 3.1 min on 4 vCPUs (Intel Xeon).", "r²SCAN single point (12 atoms, 500 k-points, spin-polarised): 44 s on 16 vCPUs (AMD EPYC).", "Together these used 36 vCPU-minutes."]}}